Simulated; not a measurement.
{"formula": "Tl2MgCr3F12", "space_group": "R-3m", "property": "magnetic ground state among collinear orders", "method": {"name": "r²SCAN+U (U = 1 eV on Cr)", "program": "dft", "known_error": "On oxides and halides with a U in our tests, it told rightly whether a magnet has a net moment or is an antiferromagnet in 158 of 184, missed measured ordered moments by 0.3 μB on average, and gave an order to 10 of 11 that really have none. Its competing phases and elements may have used any of our builds. Put on one zero, their energies agreed within 0.13 meV per atom in nine of ten, but about one magnetic run in fifty ended in another state."}, "notes": ["The moments are spins alone, and a site's is that within a sphere whose radius is about 0.4 of its atom's shortest bond.", "The values with spin–orbit coupling rest on a further run, with no atom moved and the spins started along c. All the others leave it out.", "The polarisation is averaged over about 0.1 eV."], "caution": "Some of these results are doubtful; see the notes after them.", "structure": {"cell": {"a": 7.395, "c": 17.624}, "sites": [["Tl", "6c", 0, 0, 0.3382], ["Mg", "3a", 0, 0, 0], ["Cr", "9d", 0.5, 0, 0.5], ["F", "18h", 0.1239, 0.8761, 0.1935], ["F", "18h", 0.1285, 0.8715, 0.9385]], "relaxed_in": "r²SCAN+U (U = 1 eV on Cr)", "starting_structure": "a calculated one from the Alexandria database"}, "values": {"magnetic_order": "ferromagnetic", "kind_of_order_is_decided_in_this_method": false, "net_moment_μB_per_formula_unit": 10.0, "magnetisation_T": 0.42, "site_moments_μB": {"Cr": 2.67}, "spin_polarisation_at_fermi_level_percent": 100, "whole_band_gap_of_the_insulating_spin_eV": 6.14, "with_spin_orbit": {"sizes_of_spin_moments_μB": {"Cr": 2.67}, "net_spin_moment_μB_per_formula_unit": 10.0}, "without_it_on_the_same_k_points": {"sizes_of_spin_moments_μB": {"Cr": 2.67}, "net_spin_moment_μB_per_formula_unit": 10.0}, "list_of_orders": [{"order": "parallel spins", "energy_meV_per_magnetic_atom": 0}, {"order": "spins opposed in none of the Cr–Cr pairs at 3.70 Å and all at 6.25 Å", "energy_meV_per_magnetic_atom": 0.1}, {"order": "spins opposed in 1/3 of the Cr–Cr pairs at 3.70 Å and 1/3 at 6.25 Å", "energy_meV_per_magnetic_atom": 28}, {"order": "spins opposed in 1/3 of the Cr–Cr pairs at 3.70 Å and 2/3 at 6.25 Å", "energy_meV_per_magnetic_atom": 28}]}, "ground_state": {"method": "r²SCAN+U", "program": "dft", "energy_above_hull_meV_per_atom": 9}, "notes_on_the_results": {"notes": ["By their coarse meshes of k-points, the list's energies can be several meV off.", "The lowest calculated mixture of competing phases rests on the fitted energy of Cr, with which that metal's compounds are usually off by 0.1 eV for each of its atoms, and seldom by over 0.3. Alloys and other metal-rich compounds of Cr are left out in r²SCAN+U, and one of them might lower the mixture.", "The magnetic order is undecided, since the lowest states are too close to rank with confidence. One of them has opposed spins and no net moment, and the values are for another.", "This is the lowest state found from nine collinear starts. The list's distances and energies, per Cr, are from rougher runs with fewer k-points, on the structure relaxed from parallel spins. With the full k-points, and relaxed only where that promised a gain, the best other state lies 0.1 meV per Cr higher. The list leaves out further states, from +47 up.", "The electrons with a U may settle in several states, and this is the lowest that a search found in this cell.", "The ground state's Fermi level lies about 0.2 eV above a gap of about 2.2 eV, with 1 electron between them for every 18 atoms. It is a half-metal, with its gap in the minority spin.", "The crystal comes out as a metal with its U, which suits insulators: a U favours moments, and an order of charges or orbitals that would open a gap can be missed."]}}